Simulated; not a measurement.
{"formula": "Ni3(PO4)2·8H2O", "space_group": "C2/m", "property": "phonon spectrum", "method": {"name": "harmonic phonons by finite displacements in r²SCAN+U+rVV10", "program": "The DFT code for the forces and phonopy 4.13 for the interpolation, with our own scripts for the force constants and sums", "known_error": "In our tests of r²SCAN on magnetic insulators, mostly with a U, the highest optical frequency at Γ, without any longitudinal shift, was typically 1% from the measured one and at worst 35% (17 crystals), and the entropy, which lacks the spins' part, up to 22% too low (4)."}, "notes": ["The force constants are from frozen waves at 6 distinct wavevectors, on a superlattice that is at least 9 Å across.", "The LO–TO splitting is from Born charges and ε∞ found by perturbation theory with PBEsol+U, on the crystal as relaxed in PBEsol+U, with a U of 6.2 eV on Ni, so the longitudinal modes and the highest frequency are less sure than the rest.", "The optical frequencies at Γ are without the shift of the longitudinal modes.", "The sums over the modes are given whether or not the crystal survives to each temperature, and leave out anharmonicity, thermal expansion and the spins' part.", "An instability between the calculated wavevectors could be missed, as could a weak one to a uniform strain.", "The Debye temperature is that of a Debye spectrum with the same mean frequency, and can lie far from the usual one, which rests on the sound waves.", "The dispersion's lines are in the reciprocal axes of the conventional cell, and run from Γ up to the wave that doubles the primitive cell. A point with * is interpolated, which is least sure for the lowest branches, and can make a real mode imaginary. At ζ = 0 the longitudinal modes have their shift for that direction. On a superlattice under 10 Å across, a low mode with * can be off by half or more, as one was in our test of HfVGe. Only the lowest and the highest modes are listed, and … stands for the rest.", "Wavevectors q are in the reciprocal axes of the conventional cell. After ≡ comes the shortest equivalent one.", "The remaining notes are on the crystal's structure and ground state.", "In our tests on oxides of divalent Mn or Ni, the gap in r²SCAN with a U was mostly too narrow, by up to 1.8 eV.", "r²SCAN+U+rVV10 can choose the wrong magnetic order, or give one to a crystal that really has none."], "caution": "Some of these results are doubtful; see the notes after them.", "structure": {"cell": {"a": 9.88, "b": 12.878, "c": 4.61, "beta": 104.67}, "sites": [["Ni", "2a", 0, 0, 0], ["Ni", "4g", 0, 0.3871, 0], ["H", "8j", 0.0365, 0.2162, 0.2765], ["H", "8j", 0.1248, 0.0824, 0.6389], ["H", "8j", 0.1287, 0.3018, 0.4839], ["H", "8j", 0.1887, 0.1298, 0.9592], ["P", "4i", 0.3141, 0, 0.3841], ["O", "4i", 0.1557, 0, 0.3818], ["O", "4i", 0.3967, 0, 0.7154], ["O", "8j", 0.0985, 0.1166, 0.8102], ["O", "8j", 0.1031, 0.2727, 0.2798], ["O", "8j", 0.1572, 0.3995, 0.7724]], "relaxed_in": "r²SCAN+U+rVV10 (U = 2.4 eV on Ni)", "starting_structure": "a measured one from the Crystallography Open Database"}, "values": {"has_imaginary_modes": false, "highest_frequency_cm-1": 3536, "optical_frequencies_at_gamma_cm-1": [88, 121, 132, 142, 146, 168, 169, 184, 185, 196, 199, 200, 205, 211, 213, 220, 237, 242, 249, 249, 252, 259, 261, 268, 271, 277, 284, 290, 290, 299, 312, 316, 325, 325, 331, 353, 361, 368, 376, 384, 392, 404, 462, 475, 477, 493, 535, 558, 558, 571, 574, 575, 619, 650, 651, 663, 673, 679, 714, 732, 753, 757, 779, 817, 839, 842, 887, 908, 909, 916, 919, 927, 945, 946, 951, 968, 980, 1010, 1025, 1032, 1038, 1053, 1064, 1082, 1605, 1610, 1652, 1671, 1675, 1683, 1701, 1706, 3115, 3118, 3186, 3189, 3216, 3225, 3234, 3239, 3357, 3364, 3368, 3378, 3486, 3489, 3492, 3506], "highest_longitudinal_frequency_at_gamma_cm-1": 3536, "frequencies_at_zone_boundary_cm-1": {"q = (1/2, 1/2, 0)": [56, 68, 68, 94, 109, 125, 140, 144, 154, 164, 181, 188, 196, 197, 202, 203, 210, 225, 227, 232, 239, 243, 247, 252, 258, 263, 269, 272, 273, 286, 288, 291, 300, 310, 319, 326, 328, 337, 356, 368, 369, 383, 386, 394, 399, 465, 474, 479, 490, 538, 557, 560, 572, 574, 584, 641, 645, 659, 661, 671, 685, 711, 732, 743, 781, 807, 807, 836, 846, 893, 899, 907, 922, 924, 942, 943, 945, 972, 980, 992, 1002, 1033, 1034, 1040, 1060, 1074, 1082, 1607, 1609, 1656, 1666, 1680, 1686, 1699, 1708, 3114, 3124, 3186, 3189, 3219, 3221, 3249, 3262, 3359, 3363, 3374, 3375, 3488, 3489, 3505, 3510], "q = (1, 0, 0) ≡ (0, 1, 0)": [57, 62, 79, 99, 108, 119, 135, 144, 157, 168, 183, 190, 194, 199, 201, 208, 209, 220, 222, 223, 237, 242, 249, 249, 258, 269, 269, 276, 279, 283, 288, 292, 296, 306, 317, 322, 327, 329, 364, 367, 376, 382, 384, 395, 402, 456, 477, 478, 497, 534, 560, 562, 568, 572, 594, 617, 651, 660, 664, 673, 685, 707, 732, 738, 804, 804, 821, 842, 856, 890, 898, 905, 917, 924, 931, 946, 950, 967, 973, 985, 1008, 1027, 1029, 1046, 1057, 1082, 1091, 1606, 1608, 1659, 1665, 1666, 1692, 1698, 1710, 3114, 3132, 3187, 3190, 3214, 3219, 3229, 3274, 3362, 3362, 3370, 3379, 3481, 3493, 3496, 3530], "q = (1/2, 1/2, 1/2)": [109, 114, 130, 133, 133, 147, 149, 152, 165, 169, 172, 179, 179, 190, 198, 199, 215, 219, 225, 226, 232, 248, 252, 253, 255, 259, 259, 267, 280, 281, 290, 292, 299, 301, 305, 339, 339, 345, 350, 370, 370, 372, 380, 389, 396, 453, 455, 459, 474, 544, 567, 574, 585, 590, 597, 628, 637, 649, 655, 680, 694, 716, 734, 738, 742, 803, 806, 858, 864, 888, 889, 892, 912, 924, 927, 937, 938, 944, 961, 971, 1002, 1034, 1038, 1042, 1054, 1074, 1105, 1634, 1635, 1650, 1663, 1666, 1672, 1689, 1704, 3112, 3118, 3200, 3218, 3220, 3232, 3235, 3250, 3360, 3371, 3385, 3398, 3486, 3490, 3493, 3497], "q = (1, 0, 1/2)": [112, 117, 119, 123, 135, 139, 149, 158, 166, 173, 181, 188, 190, 192, 197, 199, 205, 210, 214, 229, 229, 232, 244, 254, 254, 254, 272, 273, 274, 287, 291, 292, 295, 310, 321, 332, 333, 340, 363, 366, 370, 374, 382, 383, 399, 450, 457, 457, 474, 545, 568, 574, 579, 592, 596, 621, 647, 647, 650, 684, 696, 699, 737, 741, 764, 790, 808, 863, 868, 873, 893, 894, 908, 924, 931, 938, 946, 948, 963, 970, 994, 1036, 1041, 1043, 1046, 1075, 1104, 1632, 1637, 1652, 1661, 1667, 1675, 1689, 1701, 3112, 3119, 3201, 3217, 3226, 3227, 3234, 3251, 3357, 3382, 3384, 3389, 3482, 3489, 3494, 3500], "q = (0, 0, 1/2)": [125, 125, 128, 132, 138, 140, 153, 154, 158, 171, 178, 181, 182, 185, 191, 205, 210, 219, 222, 227, 229, 243, 248, 249, 252, 254, 258, 271, 273, 285, 291, 296, 298, 316, 320, 326, 328, 340, 365, 366, 372, 375, 375, 392, 394, 450, 456, 465, 468, 541, 570, 571, 590, 593, 593, 626, 637, 650, 661, 678, 693, 718, 733, 745, 747, 772, 825, 849, 873, 885, 891, 893, 920, 928, 928, 929, 940, 943, 945, 978, 999, 1040, 1041, 1042, 1044, 1076, 1107, 1634, 1636, 1650, 1664, 1668, 1669, 1687, 1705, 3113, 3117, 3199, 3218, 3218, 3223, 3249, 3250, 3365, 3370, 3374, 3408, 3488, 3489, 3494, 3497]}, "dispersion_cm-1": {"(ζ, 0, 0)": {"ζ = 0": [0, 0, 0, 88, 121, 133, 142, 146, 169, 169, 184, 185, 199, 200, 200, 205, 211, "…", 3378, 3489, 3492, 3495, 3506], "ζ = 1/2*": [50, 62, 73, 100, 106, 126, 135, 139, 164, 169, 178, 186, 192, 199, 201, "…", 3378, 3484, 3494, 3495, 3514], "ζ = 1": [57, 62, 79, 99, 108, 119, 135, 144, 157, 168, 183, 190, 194, 199, 201, "…", 3379, 3481, 3493, 3496, 3530]}, "(0, ζ, 0)": {"ζ = 0": [0, 0, 0, 88, 121, 132, 142, 146, 168, 169, 184, 188, 196, 199, 200, 206, 211, "…", 3378, 3486, 3489, 3506, 3536], "ζ = 1/2*": [37, 41, 59, 106, 108, 124, 142, 145, 145, 181, 188, 192, 192, 195, 199, "…", 3376, 3483, 3493, 3500, 3533], "ζ = 1": [57, 62, 79, 99, 108, 119, 135, 144, 157, 168, 183, 190, 194, 199, 201, "…", 3379, 3481, 3493, 3496, 3530]}, "(0, 0, ζ)": {"ζ = 0": [0, 0, 0, 88, 121, 132, 142, 146, 168, 169, 184, 185, 197, 199, 200, 205, 213, "…", 3407, 3489, 3491, 3492, 3506], "ζ = 1/4*": [65, 75, 108, 117, 123, 140, 155, 156, 164, 173, 180, 184, 185, 190, 194, "…", 3408, 3488, 3491, 3491, 3503], "ζ = 1/2": [125, 125, 128, 132, 138, 140, 153, 154, 158, 171, 178, 181, 182, 185, 191, "…", 3408, 3488, 3489, 3494, 3497]}}, "density_of_states": {"bin_width_cm-1": 200, "percent_of_modes": [13, 27, 9, 10, 13, 6, 0, 0, 7, 0, 0, 0, 0, 0, 0, 3, 8, 4]}, "mean_frequency_cm-1": 995, "mean_frequency_by_element_cm-1": {"Ni": 222, "H": 1704, "P": 636, "O": 477}, "debye_temperature_of_the_mean_frequency_K": 1910, "widest_gap_cm-1": 1402, "branch_groups": [{"branches": 45, "range_cm-1": [0, 404], "kinetic_energy_percent": {"O": 70, "Ni": 19}}, {"branches": 4, "range_cm-1": [450, 497], "kinetic_energy_percent": {"O": 89}}, {"branches": 1, "range_cm-1": [534, 545], "kinetic_energy_percent": {"O": 72, "P": 21}}, {"branches": 5, "range_cm-1": [557, 602], "kinetic_energy_percent": {"O": 70, "P": 17, "H": 12}}, {"branches": 26, "range_cm-1": [617, 1015], "kinetic_energy_percent": {"H": 77, "O": 19}}, {"branches": 6, "range_cm-1": [1025, 1107], "kinetic_energy_percent": {"O": 37, "H": 35, "P": 28}}, {"branches": 2, "range_cm-1": [1605, 1637], "kinetic_energy_percent": {"H": 94}}, {"branches": 6, "range_cm-1": [1649, 1710], "kinetic_energy_percent": {"H": 94}}, {"branches": 2, "range_cm-1": [3112, 3136], "kinetic_energy_percent": {"H": 93}}, {"branches": 6, "range_cm-1": [3185, 3305], "kinetic_energy_percent": {"H": 94}}, {"branches": 4, "range_cm-1": [3356, 3408], "kinetic_energy_percent": {"H": 95}}, {"branches": 4, "range_cm-1": [3481, 3536], "kinetic_energy_percent": {"H": 93}}], "zero_point_energy_meV_per_atom": 185.1, "vibrational_free_energy_meV_per_atom": {"50 K": 185, "100 K": 184, "200 K": 180, "298 K": 170, "600 K": 118, "1000 K": 7}, "vibrational_entropy_J_per_K_mol_atoms": {"50 K": 0.5, "100 K": 2.3, "200 K": 6.9, "298 K": 11.2, "600 K": 21.7, "1000 K": 31.4}, "isochoric_heat_capacity_J_per_K_mol_atoms": {"50 K": 1.2, "100 K": 4.4, "200 K": 9.2, "298 K": 12.4, "600 K": 17.5, "1000 K": 20.3}, "isochoric_specific_heat_at_298_K_J_per_g_K": 0.897, "mean_on_site_force_constant_N_per_m": {"Ni": 221, "H": 250, "P": 989, "O": 447}, "rms_displacement_along_one_axis_at_298_K_Å": {"Ni": 0.08, "H": 0.157, "P": 0.073, "O": 0.098}, "rms_displacement_along_one_axis_at_0_K_Å": {"Ni": 0.041, "H": 0.131, "P": 0.04, "O": 0.061}, "rms_displacement_by_axis_at_298_K_Å": {"Ni": {"a": 0.081, "b": 0.084, "c": 0.077}, "H": {"a": 0.166, "b": 0.161, "c": 0.145}, "P": {"a": 0.069, "b": 0.082, "c": 0.067}, "O": {"a": 0.101, "b": 0.1, "c": 0.093}}}, "ground_state": {"method": "r²SCAN+U+rVV10", "program": "dft", "energy_above_hull_meV_per_atom": 0, "magnetic_order": "antiferromagnetic"}, "notes_on_the_results": {"notes": ["The zone's boundary is listed only where a wave doubles the cell. The softest mode there has 49% of its kinetic energy on O, 34% on Ni and 14% on P.", "The displacements are rough, since they rest on long waves that slide layers, chains or molecules past one another.", "The forces are those of its calculated antiferromagnetic order at 0 K."]}, "run_times": {"this_property": ["r²SCAN+U+rVV10 single point, 270 runs (spin-polarised): from 24 s (74 atoms, 24 k-points) to 1.7 min (148 atoms, 12 k-points) on 16 vCPUs (AMD EPYC), summing to 4.7 h.", "PBEsol+U single point (74 atoms, 18 k-points, spin-polarised): 11 s on 16 vCPUs (AMD EPYC).", "PBEsol+U relaxation, 2 runs (74 atoms, spin-polarised): 23 s (18 k-points, 9 steps) and 31 s (84 k-points, 2 steps) on 16 vCPUs (AMD EPYC).", "PBEsol+U single point with band energies, 2 runs (74 atoms, 84 k-points, spin-polarised): 42 s (bands at 30 k-points) and 78 s (bands at 61 k-points) on 16 vCPUs (AMD EPYC).", "PBEsol+U DFPT permittivity and Born charges with their ground state (74 atoms, 18 k-points, further k-points of its own for the field's response, spin-polarised): 73 s on 16 vCPUs (AMD EPYC).", "phonopy, phonon spectrum and thermal properties from given force constants (37 atoms): 13 s on 4 vCPUs (AMD EPYC).", "phonopy, phonon density of states from given force constants (37 atoms): 6 s on 4 vCPUs (AMD EPYC).", "phonopy, phonon dispersion from given force constants (37 atoms): 2 s on 4 vCPUs (AMD EPYC).", "Together these used 77 vCPU-hours."]}}